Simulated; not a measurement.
{"formula": "HoPO4", "space_group": "I4_1/amd", "property": "the electronic and static permittivities, Born charges and optical vibrations at Γ", "method": {"name": "the dielectric response, starting from the crystal as relaxed in revPBE", "program": "our DFT code", "run_in": "revPBE", "as_run": ["Our DFT code calculated the response to a field and the vibrations at Γ by perturbation theory in revPBE, for the relaxed crystal."], "by_quantity": ["birefringence: revPBE, of the electrons alone, at long wavelengths; in size", "refractive index: revPBE, of the electrons alone, at long wavelengths"], "in_general": "Perturbation theory gives the electronic permittivity and, except in most magnets, the Born charges. Where it can't take the ground state's functional, another stands in. Harmonic vibrations give the ions' part. Against measurements, r²SCAN's electronic permittivity was typically 5% off (HSE06's 2%), at worst 31% high or 66% low, and the top frequency 3%. Across 120 crystals, r²SCAN's static permittivity was typically 4% off below 20, and 21% above. Our DFT code gives the electrons' response and force constants. A repeat uses VASP. Our own scripts take slopes where runs give only forces or Berry phases, impose symmetry and sum rules, find the modes, and apply Gonze and Lee's formulas.", "caveats": ["Our PAW files hold the 4f electrons of Ho in the core, as those of a trivalent ion, so its 4f moments and levels are left out unless a method treats that shell by name."]}, "notes": ["Our DFT code calculated the response to a field and the vibrations at Γ by perturbation theory in revPBE, for the relaxed crystal."], "values": {"electronic_permittivity": 3.25, "static_permittivity": 9.8, "refractive_index": 1.802, "birefringence": 0.12, "lowest_optical_vibration_at_Γ_in_cm⁻¹": 124, "highest_vibration_at_Γ_without_the_longitudinal_shift_in_cm⁻¹": 999, "highest_vibration_at_Γ_with_the_longitudinal_shift_in_cm⁻¹": 1124}, "structure": {"origin_choice": 2, "cell": {"a": 7.012, "c": 6.056}, "sites": [["Ho", "4a", 0, 0.75, 0.125], ["P", "4b", 0, 0.25, 0.375], ["O", "16h", 0, 0.0763, 0.2135]], "relaxed_in": "revPBE", "starting_structure": "a measured one from the Crystallography Open Database"}, "notes_on_the_results": {"notes": ["Electronic permittivity ε∞, with the ions held: 3.10 in the plane of a and b and 3.54 along c, with a mean of 3.25. Well below the gap and above the vibrations, the mean gives a refractive index of 1.802, and the birefringence is 0.120, with the higher index for a field along c.", "Born charges in e, as means over directions: Ho +3.97, P +3.66 (principal values +3.29, +3.29 and +4.41), O −1.91 (principal values −2.93, −1.80 and −1.00).", "Static permittivity, with the ions free and the cell held: 9.49 in the plane of a and b and 10.5 along c, with a mean of 9.84. Of the 6.59 that the ions add to the mean, 3.47 comes from the vibration at 173 cm⁻¹ (kinetic energy 46% O, 36% Ho and 18% P), 1.92 from that at 246 cm⁻¹ (55% O and 35% Ho) and 0.55 from that at 930 cm⁻¹ (57% O and 43% P). The polar vibrations' mean frequency, weighted by what each adds and taken over inverse squares, is 209 cm⁻¹.", "Optical vibrations at Γ, without the longitudinal shift, run from 124 to 999 cm⁻¹, and number 33. The lowest one's kinetic energy is 87% Ho, and the highest one's 59% O and 41% P. With the field that a long polar wave brings, the highest frequency in any direction is 1124 cm⁻¹, and that vibration's kinetic energy is 52% O and 48% P."]}, "run_times": {"this_calculation": ["Our DFT code, revPBE DFPT Γ-point phonons, permittivity and Born charges with their ground state (12 atoms, 4×4×4 k-mesh): 2.9 min on 4 vCPUs (Intel Xeon)."]}}